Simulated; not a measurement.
{"formula": "MgMoN2", "space_group": "P6_3/mmc", "property": "point defect", "of": {"defect": "Mo vacancy"}, "method": {"name": "HSE06 supercell at one k-point, with the atoms held where r²SCAN left them after a search in PBEsol, and corrected for its size", "program": "VASP 6.6.1, with our DFT code for the band gap and the permittivities, and pydefect 0.10.1 for the correction", "known_error": "This sort of defect wasn't checked systematically, but donors' levels deeper than 0.1 eV were 0.3 eV from measured ones on average, and anion vacancies' 0.5 eV."}, "notes": ["Charges from +2 to −4 were calculated, in a supercell of 96 atoms whose images lie 10.1 Å apart. There, at one mean-value k-point, away from Γ, VASP relaxed 35 defect structures with PBEsol, and then, with r²SCAN, the best at each charge that the defect held. A relaxation stops, often at its first step in the second functional, once it is predicted to gain under 4 meV more in the first or 8 meV in the second, and that gain is counted. One that runs out of steps may have up to 50 meV left. The size correction (after Kumagai and Oba) uses a static permittivity of 11.0 to 17.3 by axis.", "At a charge of −2 or above, the vacancy's holes can bond the anions around it in many ways. So further starting structures brought those anions together, or moved one towards the empty site. The most promising new structures, if any, were also relaxed in r²SCAN, and count where it finds them clearly lower. A still lower one isn't ruled out.", "Each charge's spin was chosen at a k-point that splits degenerate levels, and in PBEsol unless another came close there, so a higher one may be the true one."], "caution": "Some of these results are doubtful; see the notes after them.", "values": {"host_band_gap_eV": 1.24, "stable_charges": [0, -1, -2, -3], "further_charges_may_be_stable": true, "transition_levels": [{"charges": "0/-1", "above_valence_band_eV": null, "below_conduction_band_eV": null}, {"charges": "-1/-2", "above_valence_band_eV": 0.35, "below_conduction_band_eV": 0.89}, {"charges": "-2/-3", "above_valence_band_eV": 0.88, "below_conduction_band_eV": 0.36}]}, "structure": {"cell": {"a": 2.909, "c": 10.527}, "sites": [["Mg", "2a", 0, 0, 0], ["Mo", "2c", "1/3", "2/3", 0.25], ["N", "4f", "1/3", "2/3", 0.6275]], "relaxed_in": "r²SCAN", "starting_structure": "a measured one from the Crystallography Open Database"}, "ground_state": {"method": "r²SCAN", "program": "our DFT code", "energy_above_hull_meV_per_atom": 0, "magnetic_order": "none"}, "notes_on_the_results": {"notes": ["VASP then ran HSE06 on five of the defect's structures and on the perfect cell, with the atoms held. Those are the states that were stable in r²SCAN or might become so, and the hybrid hasn't tested any other charge. The valence-band top is the perfect cell's highest level, moved by r²SCAN's step from its k-point to the true top, and the gap of 1.2 eV is HSE06's by our DFT code.", "As the Fermi level rises through the gap, the defect's charge goes from 0 to −1, then −2, then −3. (0/−1) isn't settled: at a charge of 0, a further hole may well be held like the one before it, but this method can't show by how much. (−1/−2) lies 0.35 eV above the valence-band top and 0.89 eV below the conduction-band bottom. (−2/−3) lies 0.88 eV above the valence-band top and 0.36 eV below the conduction-band bottom. It isn't known whether the defect can turn positive.", "Counting from the valence-band top, the study from r²SCAN's energies, in the same gap, has (0/−1) not settled; (−1/−2) at 0.36 eV; (−2/−3) at 0.92 eV.", "At a charge of −3, with one unpaired electron and 88% of the atoms' spin on six Mo, its 6 nearest N (at first 2.12 Å away) move about 0.1 Å outwards. At a charge of −2, with two unpaired electrons and 88% of the atoms' spin on six Mo, its 6 nearest N (at first 2.12 Å away) move about 0.15 Å outwards. At a charge of −1, with one unpaired electron and 68% of the atoms' spin on three Mo, its 6 nearest N (at first 2.12 Å away) move about 0.15 Å outwards.", "These further numbers aren't settled. By HSE06's own states, at 0, −1, −2, −3 and −4, (0/−1) lies 0.14 eV inside the valence band.", "The closed shell at a charge of −4 didn't come out stable, but may be, since in r²SCAN the size correction and the valence-band top's move to HSE06's come to over two thirds of its level's height.", "The study in r²SCAN has these doubts, which the hybrid hasn't tested. With the Fermi level at the conduction-band bottom, Mg on Mo's site and a distant vacancy of Mg together cost 2.8 eV less, so there this vacancy may turn into such a pair.", "The remaining notes are on the crystal's structure and ground state.", "At its size, the gap in r²SCAN is typically 20 to 40% too narrow, by our tests, and can be under half the real one."]}, "run_times": {"this_property": ["Our DFT code, r²SCAN single point (8 atoms, 192 k-points): 4 s on 4 vCPUs (AMD EPYC).", "Our DFT code, HSE06 single point with band energies (8 atoms, 243 k-points, bands at 1 k-point): 13 s on 16 vCPUs (AMD EPYC).", "Our DFT code, HSE06 single point (8 atoms, 243 k-points): 11 s on 16 vCPUs (AMD EPYC).", "Our DFT code, r²SCAN single point with band energies (8 atoms, 300 k-points, bands at 4 k-points): 5 s on 4 vCPUs (AMD EPYC).", "Our DFT code, r²SCAN DFPT Γ-point phonons, permittivity and Born charges with their ground state (8 atoms, 243 k-points, further k-points of its own for the field's response): 12 s on 16 vCPUs (AMD EPYC).", "pydefect, finite-size charge corrections, 38 runs: 2 to 4 s each on 4 vCPUs, summing to 98 s.", "Its runs, timed or not, include those on the perfect crystal, and the semilocal search for the defect's structures."]}}